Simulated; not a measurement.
{"formula": "Ca2Rh4ZnSn3", "space_group": "P-4m2", "property": "optical response and colour of a metal", "method": {"name": "r²SCAN", "program": "dft", "known_error": "In our tests on 21 metals, its reflectance near 633 nm missed the measured one by 4 percentage points in the median, but by 19 to 28 in copper, TiN and AuAl₂, and in an earlier test by 38 in VN."}, "notes": ["The spectrum is that of independent particles, without local fields or spin–orbit coupling. The free electrons' damping isn't calculated, but taken as 0.1 eV. The transitions between bands are smeared by 0.1 eV, and their lifetimes, which would smooth peaks and dips, are left out.", "A reflectance is a flat surface's at normal incidence, and the colour is that of its mirror reflection in daylight. They and ε are means over polarisations. The film is free-standing and has that mean ε, and the sunlight is AM1.5G. The sphere is far smaller than the wavelength, and a value for a range is a mean over photon energy.", "The lowest plasmon is taken as the first energy at which ε₁ rises through zero with an ε₂ under 2, or under 5 if that zero is sharp. The strongest peak of energy loss can lie far higher. Over 8 eV ε₁ often grazes zero, so the plasmon can be many eV wide, and another zero could have counted. Its energy hasn't been tested against measurement."], "values": {"unscreened_plasma_energy_of_free_electrons_eV": 3.9, "least_unscreened_plasma_energy_over_polarisations_eV": 3.45, "polarisation_of_plasmon_and_onset": "across c", "lowest_plasmon_eV": 12.46, "interband_onset_eV": null, "reflectance_percent": {"450 nm": 52, "550 nm": 58, "633 nm": 60, "650 nm": 61}, "permittivity_at_633_nm": {"ε1": -6.6, "ε2": 16}, "interband_ε2": {"0.5 eV": 89, "0.75 eV": 43, "1 eV": 34, "1.25 eV": 30, "1.5 eV": 21, "2 eV": 16, "3 eV": 8.2, "5 eV": 4.9}, "plasmonic_quality_−ε1/ε2_at_633_nm": 0.41, "colour_CIELAB": {"L*": 81, "a*": 0, "b*": 5, "C*": 5}, "sunlight_absorbed_by_an_opaque_piece_percent": 38, "daylight_through_a_10_nm_film_percent": 31, "width_of_hyperbolic_range_eV": 0.0, "absorption_of_a_small_sphere_in_water_um2_per_um3": {"400 to 700 nm": 24, "700 to 1350 nm": 5.4}, "mean_interband_ε2_from_800_to_2500_nm": 39}, "structure": {"cell": {"a": 4.381, "c": 10.674}, "sites": [["Ca", "2g", 0, 0.5, 0.2508], ["Rh", "1a", 0, 0, 0], ["Rh", "1b", 0.5, 0.5, 0], ["Rh", "2g", 0, 0.5, 0.6272], ["Zn", "1c", 0.5, 0.5, 0.5], ["Sn", "1d", 0, 0, 0.5], ["Sn", "2g", 0, 0.5, 0.8686]], "relaxed_in": "r²SCAN", "starting_structure": "a calculated one from the Alexandria database"}, "ground_state": {"method": "r²SCAN", "program": "dft", "energy_above_hull_meV_per_atom": 35, "magnetic_order": "none"}, "notes_on_the_results": {"notes": ["The free electrons' plasma energy is 3.90 eV (4.1 across c and 3.4 along c). The plasmon is given for light polarised across c, where the crystal conducts best. That polarisation's ε₁ first rises through zero at 4.33 eV, but with an ε₂ of 4.4 that is too damped to count as a plasmon. With such a loss a zero counts only if its width is under a fifth of its energy, and this one's width is 3.93 eV. The lowest zero that is sharp, or has little loss, is the plasmon at 12.46 eV.", "Up to 8 eV, the mean ε₂ of the transitions between bands has a local peak of 5.2 at 7.5 eV. For light polarised across c, the ε₂ of the transitions between bands is already over 1 at 0.3 eV, the lowest energy that is looked at, so no onset is given. A clear window, in which it stays under 1 just above the plasmon, is looked for only where the plasmon lies under 5 eV.", "The absorption of a small sphere of it in water has no strong, clear peak between 0.5 and 5 eV, but rises to 69 μm² per μm³ by 5 eV. The sphere's plasmon needs ε₁ near −3.5 and a small ε₂.", "From 4.55 eV to 5.85 eV, ε₁ is negative for one polarisation and positive for another, and that is the widest of several such stretches. But to count as hyperbolic it has to be larger in size than ε₂ in both, and no such range is 0.05 eV wide. Within that stretch it comes nearest at 5.32 eV, where ε is 0.98 + 4.4i across c and −0.96 + 4.4i along c."]}, "run_times": {"this_property": ["r²SCAN single point with independent-particle optics (10 atoms, 294 k-points, 147-point k-mesh for the optics, 164 bands, k·p interpolation between the k-points): 1.8 min on 4 vCPUs (AMD EPYC)."]}}